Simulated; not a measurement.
{"step": "NH3* → NH2* + H*", "covered_by": "chd*, 2 in the cell, or 1.3 a nm²", "abbreviations": {"chd": "1,3-cyclohexadiene, C6H8"}, "face": "Ru(0001)", "about": "Part of a network of reactions for the thermal atomic layer deposition of Ru on itself. The slab was cut from the crystal at rev-vdW-DF2's lattice (a = 2.711, c = 4.276 Å), and is 6.4 Å thick, with its lowest 50% of atoms held. In rev-vdW-DF2's tests of this slab with Cl, CO and an adatom, a finer k-mesh than the energies' moved an energy of adsorption by up to 0.01 eV (0.5%), a wider cell (where the site was the same) by 0.01 eV (0.6%), and more held layers by 0.07 eV (3.3%), where the percentages are of those energies' mean size.", "method": "Plane-wave PAW DFT in our DFT code. rev-vdW-DF2 made the structures and vibrations, from starts that learned potentials proposed, and r²SCAN+rVV10, optB88-vdW and RPBE are single points on those structures. optB88-vdW is close kin to rev-vdW-DF2, so their agreement shows little. RPBE has no dispersion, so it binds large fragments too weakly, to the slab and to each other. A star marks what is adsorbed. Energies are electronic, with no zero-point energy unless they say so. PET-MAD ran with D3 dispersion. The slab is Ru100, with its lowest 50 atoms held, in a cell of 1.59 nm² by 25 Å, with a dipole correction. Its k-mesh is 2×2 shifted for structures and 3×3 shifted for energies, which are extrapolated from a Gaussian smearing of 0.2 eV. Each energy had a search for lower electronic states. rev-vdW-DF2's also tested for a magnet, and the other methods have spin only where it found one. In a bond or a structure the slab's atoms are marked (s) and the layer's (l), and z is from the slab's highest atom under the layer alone. Atoms count as bonded within 1.22 times the sum of their covalent radii plus 0.1 Å, and hollows of different stacking aren't told apart. Wavenumbers are with the slab held still, so by the reduced mass the stretch of a bond to one of its atoms is too low, by up to about half where that atom is much the lighter. The layer is held still too, so the stretch of a heavy atom's bond to one of its light atoms can be several times too low. The layer's copies are spectators, and whatever the equation names is added to them. Every structure has that same count, which stay whole on the slab but are arranged anew, and its energy is taken against the layer alone, as its own search arranged it, which needn't be the lowest way. What is added can squeeze the spectators into the rest of a small cell, which can cost more than on a wide face at this coverage. Only a metal atom that is added, bare or in a complex, may bond to spectators, and not if one of its ligands is their like. Any other bond to one counts as another species, and so as another step. Whether such a layer would form, or last at a process's temperature, isn't tested here. Each reactant and product is at its lowest found, in a cell of its own with the whole layer.", "the_layer_alone_in_rev-vdW-DF2": {"copies_by_their_bonds": {"C to 1 Ru (×3); C to 2 Ru; H to 1 Ru": 2}}, "search": "The learned potential PET-MAD began 18 scans and 40 guesses with the bonds half made, tried tops in 64 further arrangements of the spectators, and refined the lowest. DFT tried 3 of its lowest paths, and a lower one may exist. Moves between sites, of the spectators too, are taken to be faster than the step.", "known_errors": ["Against 15 barriers of small molecules on Ru, Rh, Ir and NiAl, derived from measurements (three are those of functionals that match molecular beams, one of them RPBE), the mean absolute error was 0.41 eV (46% of the mean size) in rev-vdW-DF2, 0.50 (55%) in r²SCAN+rVV10, 0.35 (39%) in optB88-vdW and 0.16 (18%) in RPBE. On average rev-vdW-DF2 put the 7 from the gas 0.56 eV (77%) too low, the 5 splittings on the surface 0.29 eV (31%) too low and the 3 recombinations 0.28 eV (22%) too high. In rev-vdW-DF2, 29 differences between them of over 0.2 eV (0.87 on average) were 58% off, and 86% had the right sign. So rev-vdW-DF2 missed our pass mark (0.2 eV and 25%, with differences under 50% off and 85% right in sign). RPBE met it. Trends between faces are barely tested. No measured case had a halogen, a precursor or a large ligand, or was on Mo or a silicide.", "That check is of clean faces. Among spectators only two values were checked, water's binding among O on Ru and CO's barrier to burning among O on Rh (with 0.44 of a layer, against the measured 0.5), and the mean absolute error was 0.18 eV (20% of the mean size) in rev-vdW-DF2, 0.33 (37%) in r²SCAN+rVV10, 0.18 (21%) in optB88-vdW and 0.27 (30%) in RPBE. These are too few for a pass.", "A lower arrangement may exist. A fragment that is no step's reactant has seldom had such a start.", "Of 161 random states and tops on covered faces, a search twice as long from another seed found one lower by over 0.1 eV for 29 (18%), by 1.12 eV at most, and only a higher one for 25. It found one for 1 of the 2 that had none.", "In 14 random cases with no spin in the narrower cells, VASP's r²SCAN+rVV10 gave the saddles' heights over their two ends within 0.008 eV of this program's on average (1.0% of their mean size), and 0.04 eV at worst."], "outcome": "The top is a saddle that was converged on DFT's forces, with a negative curvature along its mode. DFT relaxations from its two sides gave the structures before and after it. Those could stop at 0.05 eV/Å, so either may be a shelf and no true minimum.", "top_above_the_reactants_eV": {"covered": {"rev-vdW-DF2": 1.18, "r²SCAN+rVV10": 1.23, "optB88-vdW": 1.2, "RPBE": 1.32, "range": "0.14 eV, 11% of their mean size (0.05 eV without RPBE)"}, "clean": {"rev-vdW-DF2": 1.21, "r²SCAN+rVV10": 1.24, "optB88-vdW": 1.27, "RPBE": 1.36}}, "top_above_the_free_molecule_eV": {"covered": {"rev-vdW-DF2": 0.18, "r²SCAN+rVV10": 0.12, "optB88-vdW": 0.22, "RPBE": 0.86, "range": "0.74 eV, 214% of their mean size (0.10 eV without RPBE)", "signs": "agree"}, "clean": {"rev-vdW-DF2": 0.03, "r²SCAN+rVV10": -0.06, "optB88-vdW": 0.1, "RPBE": 0.72}}, "top_above_the_products_eV": {"covered": {"rev-vdW-DF2": 1.39, "r²SCAN+rVV10": 1.5, "optB88-vdW": 1.37, "RPBE": 1.36, "range": "0.14 eV, 10% of their mean size (0.13 eV without RPBE)"}, "clean": {"rev-vdW-DF2": 1.39, "r²SCAN+rVV10": 1.48, "optB88-vdW": 1.39, "RPBE": 1.38}}, "reaction_energy_eV": {"covered": {"rev-vdW-DF2": -0.22, "r²SCAN+rVV10": -0.27, "optB88-vdW": -0.17, "RPBE": -0.04, "range": "0.23 eV, 131% of their mean size (0.10 eV without RPBE)", "signs": "agree"}, "clean": {"rev-vdW-DF2": -0.18, "r²SCAN+rVV10": -0.24, "optB88-vdW": -0.12, "RPBE": -0.01}}, "rise_of_the_top_from_the_clean_face_eV": {"rev-vdW-DF2": 0.15, "r²SCAN+rVV10": 0.18, "optB88-vdW": 0.12, "RPBE": 0.14, "range": "0.06 eV, 41% of their mean size (0.06 eV without RPBE)", "signs": "agree"}, "rates": {"about": "By transition-state theory, at kT/h over the highest in free energy of the top and the two sides, with no tunnelling, diffusion or count of equivalent paths. Where two fragments meet, a constant is per site, and is to be multiplied by both coverages. The adsorbate's atoms vibrate harmonically on a rigid slab, with imaginary modes and those under 50 cm⁻¹ raised to that, which understates the entropy of what is loosely bound. They leave out the layer's own vibrations and the entropy of its arrangements.", "°C": [200, 300, 400], "forward": {"rev-vdW-DF2_zero_point_change_to_the_top_eV": -0.25, "rev-vdW-DF2_prefactor_over_the_top_at_300_°C_per_s": "3.5e+12", "log10_rate_constant_per_s": {"rev-vdW-DF2": [2.6, 4.4, 5.7], "r²SCAN+rVV10": [2.0, 3.9, 5.3], "optB88-vdW": [2.4, 4.2, 5.5], "RPBE": [1.0, 3.1, 4.6], "range": [1.6, 1.3, 1.1], "range_without_RPBE": [0.6, 0.5, 0.4]}}, "backward": {"rev-vdW-DF2_zero_point_change_to_the_top_eV": -0.1, "rev-vdW-DF2_prefactor_over_the_top_at_300_°C_per_s": "3.2e+13", "log10_rate_constant_per_s": {"rev-vdW-DF2": [-0.4, 2.1, 3.9], "r²SCAN+rVV10": [-1.5, 1.2, 3.1], "optB88-vdW": [-0.2, 2.3, 4.1], "RPBE": [-0.1, 2.4, 4.1], "range": [1.4, 1.2, 1.0], "range_without_RPBE": [1.3, 1.1, 1.0]}}, "from_the_gas": {"about": "Of an ideal gas that is trapped at every collision, and then either leaves or takes this step, on 15 sites a nm². It assumes a free way to where the path begins, which may be a ready hole in the layer, so the real chance may be orders of magnitude lower.", "collisions_per_site_and_s_at_10_Pa": [20000.0, 18000.0, 16000.0], "log10_chance_per_collision_if_the_way_in_is_free": {"rev-vdW-DF2": [-3.2, -3.1, -2.9], "r²SCAN+rVV10": [-2.6, -2.6, -2.5], "optB88-vdW": [-3.7, -3.4, -3.2], "RPBE": [-10.5, -9.1, -8.0], "range": [7.9, 6.5, 5.5], "range_without_RPBE": [1.1, 0.8, 0.7]}}}, "in_rev-vdW-DF2": {"apart": {"NH3*": "N to 1 Ru", "H*": "H to 3 Ru", "NH2*": "N to 2 Ru"}, "along_the_path": {"before": {"eV_against_the_top_on_the_structures_mesh": -1.04, "parting_N1–H3_Å": 1.03, "bonded": "N to 1 Ru"}, "top": {"eV_against_the_top_on_the_structures_mesh": 0.0, "parting_N1–H3_Å": 1.54, "bonded": "N to 1 Ru; H to 2 Ru"}, "after": {"eV_against_the_top_on_the_structures_mesh": -0.77, "parting_N1–H3_Å": 3.11, "bonded": "N to 1 Ru; H to 3 Ru"}}, "at_the_top": {"bonds_to_the_slab_Å": {"N1–Ru(s)": [2.07], "H3–Ru(s)": [1.92, 1.95]}, "own_bonds_Å": {"N1–H2": 1.02, "N1–H4": 1.02}, "bader_charge_e": -0.28, "bader_charges_e": {"N1": -1.01, "H2": 0.34, "H3": 0.02, "H4": 0.36}, "work_function_eV": {"the_layer_alone": 4.05, "with_it": 3.87}, "wavenumbers_cm-1": "1142i 124 153 413 431 513 612 784 864 1456 3345 3458", "to_the_nearest_spectators_Å": ["H2–H(l) 2.48", "N1–H(l) 2.97"], "structure_Å": "N1 0.00 0.00 1.91; H2 0.45 0.69 2.52; H3 -1.19 0.70 1.21; H4 -0.44 -0.74 2.46; Ru(s) 0.52 -0.31 -0.07; Ru(s) -2.22 -0.29 -0.11; Ru(s) -0.88 2.06 -0.12; H(l) 0.07 3.14 2.41; H(l) 2.96 -0.16 1.74"}}, "notes": ["Some of the clean face's values are from a cell of another width."], "doubts": ["The barrier to getting through the layer from the gas has no estimate here, and may be what limits this step."], "run_times": ["a search for a fragment's layers with the learned potential PET-MAD (226 atoms): 4,389 s on 16 vCPUs (AMD EPYC).", "anneals by molecular dynamics, and relaxations with a learned potential, and not DFT (128 atoms): 90 s on one shared H100.", "relaxations with a learned potential, and not DFT (128 atoms): 2 s on one shared H100.", "rev-vdW-DF2 relaxation of a slab in our DFT code, 5 runs (128 atoms): 242 to 920 s each on 16 vCPUs (AMD EPYC, Intel Xeon).", "rev-vdW-DF2 single point on a slab in our DFT code, with a search for lower electronic states, 3 runs (128 to 132 atoms): 69 to 934 s each on 16 vCPUs (AMD EPYC).", "a search for a fragment's poses with the learned potential PET-MAD (104 atoms): 155 s on 16 vCPUs (Intel Xeon).", "a search for a step's saddles with the learned potential PET-MAD, 2 runs (104 to 132 atoms): 928 to 1,885 s each on 16 vCPUs (AMD EPYC, Intel Xeon).", "a search for a fragment's poses among spectators with the learned potential PET-MAD (132 atoms): 544 s on 16 vCPUs (AMD EPYC).", "rev-vdW-DF2 search for a saddle and its ends in our DFT code, with the learned potential PET-MAD choosing the steps (132 atoms): 1,592 s on 16 vCPUs (Intel Xeon).", "r²SCAN+rVV10 single point on a slab in our DFT code, with a search for lower electronic states, 2 runs (128 to 132 atoms): 377 to 523 s each on 16 vCPUs (AMD EPYC).", "optB88-vdW single point on a slab in our DFT code, with a search for lower electronic states, 2 runs (128 to 132 atoms): 99 to 377 s each on 16 vCPUs (AMD EPYC, Intel Xeon).", "RPBE single point on a slab in our DFT code, with a search for lower electronic states, 2 runs (128 to 132 atoms): 80 to 132 s each on 16 vCPUs (AMD EPYC, Intel Xeon).", "rev-vdW-DF2 force constants of an adsorbate by finite differences in our DFT code (132 atoms): 837 s on 16 vCPUs (AMD EPYC)."]}